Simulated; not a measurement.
{"material": "amorphous Al₂O₃", "defect": "Ca in place of Al", "method": "These results are calculated by density functional theory, in the hybrid HSE06 unless a key names another functional. The film is modelled by 6 periodic cells, with no surface, which were chosen from 8 for a low energy and a wide gap. First the learned potential PET-MAD-S 1.6 quenched them from the melt at about 60 K/ps, with springs to keep hot anions from pairing. r²SCAN then aged each by keeping whichever of over 100 local disturbances lowered it, and r²SCAN+rVV10 relaxed it to zero stress. Plain r²SCAN then relaxed its atoms once more. Each site is a random Al atom of a cell. The film only relaxes about the defect, and isn't melted or annealed with it, so an impurity that was there during growth may be bonded otherwise. Our plane-wave PAW DFT code relaxed each charge at fixed volume and spin, first in r²SCAN (500 eV) from distorted starts and from the neighbouring charges' structures, and then in HSE06 (450 eV) from the best of those, at the k-point (¼, ¼, ¼), with Γ too for the band edges. Spin–orbit coupling and zero-point motion are left out. Charged cells have Kumagai and Oba's correction, and vertical levels that of Gake et al., both in our own code, with the film's dielectric constants from perturbation theory in r²SCAN, at Γ in one to three of its cells.", "known_error": "In our tests, mostly on vacancies, H and main-group guests in oxides and nitrides, a site's thermodynamic level in HSE06 moved by 0.05 eV in VASP at the same structures (root mean square), by 0.2 in a cell four times as large, and by 0.2 with 60% more starts, which moved a mean of six sites by 0.1. Most hardly moved, and a few by 1 eV or more. Those starts moved HSE06's vertical levels by 0.4 eV, and formation energies in both HSE06 and r²SCAN by 0.2, apart from two sites in Si₃N₄. Where we compared them, HSE06's gaps of such cells lay from about 1.5 eV under measured ones (SiO₂ and AlN) to about 1 over (Nb₂O₅), so whether a level near an edge is in a real film's gap isn't settled.", "check_against_measurements": "In HSE06, eleven vertical levels in amorphous oxides were 0.9 eV from measured absorption, photoemission and detrapping energies (root mean square), which misses our bar of 0.6, though an absorption also has the attraction that these leave out. The error in a change was 1.2 eV, against 2.1 for predicting none. HSE06's thermodynamic levels in two silicate glasses failed against redox potentials in melts: under 80% of pairs were in order, and changes were worse than predicting none. A melt compensates each charge and these cells don't, and the errors follow the defect's charge, by about 1 eV for each unit.", "definitions": "A level is the Fermi level at which two relaxed charges are equal in energy, whatever barrier lies between them. A vertical level keeps the atoms of its first charge, and has no attraction between electron and hole. Each method's edges are its own highest filled and lowest empty levels of the same cell with nothing added. They can be tail states, and they and the film's own traps can lie on the miscoordinated atoms that a fast quench leaves. U is the level at which a charge gains an electron less that at which it loses one. It is given only at sites where every carrier is on or beside the defect, and the spin on the Ca changes in both steps with no bond between anions made or broken, so its mean needn't be the difference of the mean levels. A carrier counts as spread if under about half of it lies in a sphere of 15 atoms' volume. So small a cell can't hold a shallow, hydrogen-like state. A state with no unpaired electron is spin-restricted. Each method has its own state of each charge, which is the lowest that it found, except that one with a spread carrier has to be 0.7 eV lower to count, and one with a carrier trapped elsewhere 0.5 eV. Charges that weren't tried can be lower, as the film itself can trap further carriers. A bond is any contact within 0.45 Å of the covalent radii's sum that no third atom bridges at over 80°. Formation energies have the Fermi level at the method's own valence edge, and exchange atoms with fcc Ca and fcc Al. They leave out what the glass itself gained, where undoing the defect shows a gain. If the Ca held all the change, its formal valence would be the charge plus 3. An atom's spin or share is that in its Voronoi cell.", "charges_tried": ["0", "−1"], "site": "6 of 6", "place_angstrom": [8.65, 8.2, 3.78], "bonds_of_the_Al_that_was_there_in_r2scan": "O at 1.75, O at 1.76, O at 1.79, O at 1.81 Å", "the_host_cells_atoms_by_number_of_bonds_in_r2scan": {"Al": {"4": 23, "5": 18, "6": 3}, "O": {"2": 2, "3": 60, "4": 4}}, "structure_before_relaxing_made_from_the_r2scan_host": {"lattice_angstrom": [[10.379, -0.126, -0.168], [-0.122, 10.994, 0.298], [-0.164, 0.294, 10.325]], "positions_angstrom": {"Al1": [9.37, 5.5, 9.98], "Al2": [4.65, 4.14, 8.92], "Al3": [6.24, 9.67, 0.53], "Al4": [5.31, 1.0, 8.33], "Al5": [2.15, 4.43, 6.67], "Al6": [9.16, 10.41, 7.39], "Al7": [10.15, 7.38, 1.06], "Al8": [6.72, 7.25, 6.27], "Al9": [5.57, 5.66, 3.26], "Al10": [0.75, 8.6, 6.04], "Al11": [1.83, 10.7, 7.97], "Al12": [3.55, 9.36, 9.43], "Al13": [1.16, 7.33, 8.89], "Al14": [2.05, 1.73, 5.33], "Al15": [7.47, 1.43, 6.8], "Al16": [10.28, 11.08, 3.56], "Al17": [3.04, 5.98, 4.01], "Al18": [3.95, 3.55, 1.84], "Al19": [4.0, 6.62, 7.93], "Al20": [2.92, 0.42, 2.65], "Al21": [7.67, 2.97, 0.29], "Al22": [0.22, 1.63, 0.87], "Al23": [8.01, 4.48, 5.14], "Al24": [8.55, 0.62, 9.44], "Al25": [1.61, 8.7, 3.57], "Al26": [1.1, 4.72, 2.21], "Al27": [7.91, 8.29, 9.04], "Al28": [9.87, 2.8, 3.22], "Al29": [7.86, 5.78, 2.03], "Al30": [0.35, 6.05, 4.68], "Al31": [4.38, 8.55, 2.34], "Al32": [7.7, 0.39, 2.15], "Al33": [0.78, 10.07, 10.88], "Al34": [10.03, 5.36, 7.37], "Al35": [4.69, 3.72, 5.64], "Al36": [6.99, 10.04, 4.84], "Al37": [2.98, 2.4, 10.17], "Al38": [3.97, 9.02, 6.15], "Al39": [5.11, 0.81, 4.88], "Al40": [5.52, 6.89, 0.17], "Al41": [7.06, 4.31, 7.69], "Al42": [6.58, 2.65, 3.2], "Al43": [0.52, 2.28, 8.1], "O44": [4.55, 5.19, 4.71], "O45": [7.18, 8.22, 4.81], "O46": [6.41, 8.48, 9.95], "O47": [0.77, 9.97, 4.61], "O48": [6.97, 5.53, 6.29], "O49": [1.69, 1.3, 7.05], "O50": [0.57, 3.09, 1.83], "O51": [8.92, 2.34, 10.09], "O52": [8.6, 4.95, 8.4], "O53": [5.81, 9.51, 2.21], "O54": [10.44, 4.52, 3.46], "O55": [5.61, 1.06, 6.58], "O56": [8.2, 3.13, 3.87], "O57": [7.76, 3.13, 6.46], "O58": [5.17, 9.98, 5.28], "O59": [2.89, 7.78, 8.69], "O60": [2.81, 4.63, 2.67], "O61": [3.76, 3.77, 0.11], "O62": [8.71, 7.18, 10.12], "O63": [7.9, 10.87, 6.22], "O64": [0.64, 3.85, 7.33], "O65": [8.39, 4.48, 0.94], "O66": [7.63, 10.67, 0.83], "O67": [3.2, 5.08, 7.87], "O68": [5.5, 3.97, 2.48], "O69": [1.29, 2.3, 9.73], "O70": [0.74, 8.18, -0.24], "O71": [4.92, 7.58, 6.72], "O72": [1.93, 5.6, 5.42], "O73": [5.42, 2.56, 4.56], "O74": [4.33, 7.06, 3.25], "O75": [9.32, 1.2, 2.35], "O76": [6.41, 3.8, 9.38], "O77": [3.05, 9.62, 2.83], "O78": [6.94, 1.99, 1.59], "O79": [3.31, 0.85, 4.36], "O80": [7.06, 1.18, 8.53], "O81": [4.19, 8.06, 0.6], "O82": [9.46, 1.14, 7.66], "O83": [2.98, 3.16, 5.77], "O84": [8.5, 10.0, 3.59], "O85": [2.47, 8.45, 5.41], "O86": [6.21, 6.28, 1.62], "O87": [0.34, 5.85, 1.19], "O88": [2.14, 10.47, 9.74], "O89": [10.05, 7.63, 4.68], "O90": [1.61, 6.89, 3.4], "O91": [10.93, 8.78, 1.91], "O92": [3.58, 1.74, 1.61], "O93": [5.32, 3.91, 7.24], "O94": [10.02, 11.2, 10.48], "O95": [4.12, 2.17, 8.88], "O96": [3.39, 10.0, 7.56], "O97": [0.5, 5.73, 9.14], "O98": [4.87, 10.58, 9.69], "O99": [1.16, 11.48, 2.37], "O100": [6.63, 0.63, 3.67], "O101": [5.1, 6.08, 9.18], "O102": [7.79, 7.94, 7.4], "O103": [0.53, 7.24, 7.24], "O104": [0.4, 9.88, 7.29], "O105": [7.31, 5.49, 3.72], "O106": [0.53, 1.77, 4.43], "O107": [8.49, 9.93, 8.92], "O108": [8.81, 7.24, 2.33], "O109": [9.52, 5.26, 5.68], "Ca110": [8.65, 8.2, 3.78]}}, "gap_in_hse06_ev": 5.28, "gap_in_r2scan_ev": 4.16, "levels": [{"charges": "0/−1", "above_valence_edge_in_hse06_ev": 0.83, "below_conduction_edge_in_hse06_ev": 4.45, "above_valence_edge_in_r2scan_ev": 0.05, "notes_on_hse06": ["Here a carrier lies mainly on the film's atoms beyond the defect's first neighbours at charge 0, in a trap that the film has anyway or that the defect made."]}], "states_in_hse06": [{"charge": "0", "unpaired_electrons": 1, "carriers": "some trapped elsewhere in the film", "lowest_of_the_charges_tried_at_fermi_levels": "below 0.83 eV", "formation_energy_in_r2scan_ev": 2.85, "bonds_of_the_added_Ca": "O at 2.19, O at 2.20, O at 2.21, O at 2.52, O at 2.75 Å", "atoms_with_most_spin": [{"atom": "O97", "spin": 0.6, "from_the_added_atom_angstrom": 6.0, "bonds": "Al at 1.78, Al at 1.87 Å"}, {"atom": "O87", "spin": 0.33, "from_the_added_atom_angstrom": 4.5, "bonds": "Al at 1.72, Al at 1.80, Al at 1.88 Å"}], "other_minima": [{"uncorrected_energy_over_this_in_hse06_ev": 0.14, "unpaired_electrons": 1}, {"uncorrected_energy_over_this_in_hse06_ev": 0.56, "unpaired_electrons": 1}], "unpaired_electrons_tried_in_either_method": [1], "starts": {"HSE06": 4, "r²SCAN": 11}, "largest_force_ev_per_angstrom": 0.026, "relaxed_positions_of_atoms_that_moved_over_0.15_angstrom": {"Al5": [2.07, 4.6, 6.52], "Al7": [10.54, 7.17, 1.35], "Al10": [0.92, 8.3, 6.3], "Al13": [1.3, 7.25, 9.14], "Al20": [2.7, 0.25, 2.8], "Al22": [0.23, 1.55, 0.72], "Al25": [1.4, 8.7, 3.69], "Al26": [1.23, 4.47, 2.15], "Al27": [8.08, 8.25, 9.13], "Al29": [7.96, 5.45, 2.18], "Al30": [0.15, 6.16, 4.33], "Al33": [0.8, 10.13, 11.11], "Al34": [9.9, 5.39, 7.19], "O45": [7.08, 8.35, 4.98], "O46": [6.58, 8.41, 10.02], "O47": [1.17, 10.36, 4.31], "O50": [0.67, 2.93, 1.74], "O53": [5.9, 9.28, 2.24], "O54": [10.59, 4.38, 3.4], "O62": [8.98, 7.22, 10.25], "O64": [0.58, 3.98, 7.29], "O67": [3.14, 5.19, 7.74], "O70": [1.13, 8.06, 0.14], "O71": [5.0, 7.67, 6.84], "O72": [1.79, 5.75, 5.25], "O74": [4.3, 6.96, 3.1], "O75": [9.36, 1.24, 2.19], "O77": [2.98, 9.5, 2.75], "O84": [8.48, 10.29, 3.68], "O86": [6.45, 6.29, 1.66], "O87": [0.54, 5.59, 1.04], "O89": [10.45, 7.82, 4.66], "O90": [1.58, 6.93, 3.07], "O91": [10.57, 8.83, 2.06], "O94": [10.0, 11.12, 10.32], "O97": [0.7, 5.6, 9.42], "O99": [1.18, 11.34, 2.02], "O102": [7.95, 7.69, 7.54], "O103": [0.53, 7.06, 7.51], "O108": [9.33, 6.48, 2.6], "O109": [9.44, 5.39, 5.49], "Ca110": [8.06, 8.24, 3.02]}}, {"charge": "−1", "unpaired_electrons": 0, "lowest_of_the_charges_tried_at_fermi_levels": "above 0.83 eV", "formation_energy_in_r2scan_ev": 2.91, "correction_included_in_hse06_ev": 0.02, "bonds_of_the_added_Ca": "O at 2.19, O at 2.19, O at 2.21, O at 2.51, O at 2.80, O at 2.85 Å", "other_minima": [{"uncorrected_energy_over_this_in_hse06_ev": 0.27, "unpaired_electrons": 0}], "unpaired_electrons_tried_in_either_method": [0], "starts": {"HSE06": 2, "r²SCAN": 7}, "largest_force_ev_per_angstrom": 0.04, "relaxed_positions_of_atoms_that_moved_over_0.15_angstrom": {"Al2": [4.61, 3.87, 9.04], "Al5": [2.01, 4.62, 6.44], "Al7": [10.63, 7.1, 1.29], "Al10": [0.88, 8.39, 6.16], "Al13": [1.27, 7.18, 8.99], "Al16": [9.98, 11.15, 3.83], "Al17": [2.98, 5.99, 3.85], "Al20": [2.77, 0.29, 2.7], "Al22": [0.32, 1.56, 0.65], "Al25": [1.44, 8.76, 3.54], "Al26": [1.22, 4.44, 2.14], "Al27": [8.1, 8.21, 9.14], "Al29": [8.01, 5.48, 2.14], "Al30": [0.14, 6.21, 4.3], "Al37": [2.87, 2.06, 10.4], "Al40": [5.66, 6.81, 0.19], "Al43": [0.54, 2.36, 7.97], "O45": [7.05, 8.33, 4.99], "O46": [6.59, 8.4, 10.01], "O47": [1.14, 10.55, 3.9], "O50": [0.77, 2.8, 1.86], "O53": [5.92, 9.25, 2.23], "O54": [10.59, 4.37, 3.42], "O61": [3.7, 3.57, 0.15], "O62": [8.97, 7.19, 10.28], "O64": [0.54, 3.91, 7.11], "O65": [8.49, 4.35, 0.89], "O67": [3.08, 5.19, 7.65], "O69": [1.27, 2.38, 9.57], "O70": [1.15, 7.98, 0.01], "O72": [1.78, 5.82, 5.2], "O74": [4.34, 6.96, 3.09], "O81": [4.31, 8.01, 0.52], "O83": [2.87, 3.3, 5.64], "O84": [8.42, 10.27, 3.77], "O85": [2.48, 8.61, 5.4], "O86": [6.48, 6.3, 1.65], "O87": [0.57, 5.53, 1.04], "O88": [2.06, 10.36, 9.54], "O89": [10.43, 7.94, 4.51], "O90": [1.62, 6.96, 3.03], "O91": [10.7, 8.82, 1.9], "O92": [3.74, 1.71, 1.88], "O95": [4.11, 1.98, 9.06], "O97": [0.49, 5.62, 9.04], "O99": [1.83, 11.4, 1.38], "O102": [7.87, 7.69, 7.55], "O104": [0.44, 9.93, 7.03], "O106": [0.37, 1.78, 4.57], "O108": [9.36, 6.51, 2.6], "O109": [9.44, 5.46, 5.54], "Ca110": [8.07, 8.23, 3.03]}}]}